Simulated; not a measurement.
{"series": "Fluorite oxides with 2 Sn on cation sites, in a cell of 32 formula units, as a (001) film at -2% strain", "what_changes": "the host", "about": "These values are gathered from the members' own records, and the series may have further members that aren't given here. A pair of members is compared in the methods that have both. The methods disagree on it if two put it in opposite orders, each by more than any stated margin, and it's otherwise too close to tell if one is within that margin. Signs are counted likewise. A percentage is null where the mean size is within the margin. Agreement between methods doesn't show that they're right.", "quantities": [{"quantity": "the monoclinic (P2₁/c) phase's energy over that of the polar phase in the film's named orientation, in meV per formula unit", "methods_and_checks": ["DFT, from structures that the learned potential PET-MAD proposed. Each semilocal functional has its own relaxations, and any other method is a single point on those of r²SCAN+rVV10. A film is a bulk cell, strained from its own composition's stress-free polar phase. This phase takes its lowest orientation on that plane in r²SCAN+rVV10, while the polar one that it's set against isn't turned. The other methods mostly keep that orientation, which needn't be their lowest. The nearest checks against measurements follow, for r²SCAN+rVV10. The tetragonal phase's energy over the monoclinic's at 0 K, against the heats of that change in hot HfO2 and ZrO2: 28% too high on 2 values (mark 30%); the change is 98% off. This missed our marks. Whether the dopants with which one lab found a high remanent polarisation (Y, La, Sr, Ba, Nd, Sm and Er) favour polar over monoclinic HfO2, at 6.25%, more than those with a low one (Al, Ga, In, Mg, Co and Ni): 42 of 42 pairs go the right way. This met our marks. The order within either group wasn't tested. Which way HfO2's phases move with more Y, Sr, Ba, Mg or Ce, against experiment: 5 of 6 go the right way. This met our marks. The wrong one is Mg's."], "members": [{"member": "Hf0.5Zr0.5O2", "r²SCAN+rVV10": -28.0, "r²SCAN": -43.5, "PBEsol": -43.1, "LDA": -30.7, "HSE06": -51.0}, {"member": "HfO2", "r²SCAN+rVV10": -32.9, "r²SCAN": -48.9, "PBEsol": -47.5, "LDA": -36.4, "HSE06": -54.5}, {"member": "ZrO2", "r²SCAN+rVV10": -24.2, "r²SCAN": -39.0, "PBEsol": -39.5, "LDA": -26.0, "HSE06": -47.9}], "agreement": {"margin": 2.0, "all methods": {"on_each_member's_sign": {"agree": 3, "disagree": 0}, "on_each_pair's_order": {"agree": 3, "disagree": 0}}, "r²SCAN against r²SCAN+rVV10": {"on_each_member's_sign": {"agree": 3, "disagree": 0}, "on_each_pair's_order": {"agree": 3, "disagree": 0}, "mean_difference": -15.4, "mean_absolute_difference_as_percent_of_the_mean_size": 54.4, "mean_absolute_difference_in_changes_between_members_as_percent_of_their_mean_size": 13.8}, "PBEsol against r²SCAN+rVV10": {"on_each_member's_sign": {"agree": 3, "disagree": 0}, "on_each_pair's_order": {"agree": 3, "disagree": 0}, "mean_difference": -15.0, "mean_absolute_difference_as_percent_of_the_mean_size": 52.9, "mean_absolute_difference_in_changes_between_members_as_percent_of_their_mean_size": 8.0}, "LDA against r²SCAN+rVV10": {"on_each_member's_sign": {"agree": 3, "disagree": 0}, "on_each_pair's_order": {"agree": 3, "disagree": 0}, "mean_difference": -2.67, "mean_absolute_difference_as_percent_of_the_mean_size": 9.4, "mean_absolute_difference_in_changes_between_members_as_percent_of_their_mean_size": 19.5}, "HSE06 against r²SCAN+rVV10": {"on_each_member's_sign": {"agree": 3, "disagree": 0}, "on_each_pair's_order": {"agree": 3, "disagree": 0}, "mean_difference": -22.8, "mean_absolute_difference_as_percent_of_the_mean_size": 80.3, "mean_absolute_difference_in_changes_between_members_as_percent_of_their_mean_size": 24.1}}}, {"quantity": "the tetragonal (P4₂/nmc) phase's energy over that of the polar phase in the film's named orientation, in meV per formula unit", "methods_and_checks": ["DFT, from structures that the learned potential PET-MAD proposed. Each semilocal functional has its own relaxations, and any other method is a single point on those of r²SCAN+rVV10. A film is a bulk cell, strained from its own composition's stress-free polar phase. This phase takes its lowest orientation on that plane in r²SCAN+rVV10, while the polar one that it's set against isn't turned. The other methods mostly keep that orientation, which needn't be their lowest. The nearest checks against measurements follow, for r²SCAN+rVV10. The tetragonal phase's energy over the monoclinic's at 0 K, against the heats of that change in hot HfO2 and ZrO2: 28% too high on 2 values (mark 30%); the change is 98% off. This missed our marks. Whether the dopants with which one lab found a high remanent polarisation (Y, La, Sr, Ba, Nd, Sm and Er) favour polar over monoclinic HfO2, at 6.25%, more than those with a low one (Al, Ga, In, Mg, Co and Ni): 42 of 42 pairs go the right way. This met our marks. The order within either group wasn't tested. Which way HfO2's phases move with more Y, Sr, Ba, Mg or Ce, against experiment: 5 of 6 go the right way. This met our marks. The wrong one is Mg's."], "members": [{"member": "Hf0.5Zr0.5O2", "note": "Its own record lists a doubt. Of the Hf and Zr that could have eight bonds in the tetragonal cell, fewer keep them in r²SCAN (40%) and PBEsol (47%) than in r²SCAN+rVV10 (77%). So that cell has distorted there, and part of the difference between the functionals is one of structure.", "r²SCAN+rVV10": 43.9, "PBEsol": 39.9, "LDA": 29.4, "HSE06": 36.2}, {"member": "HfO2", "note": "Its own record lists a doubt. The cell that is listed as tetragonal is so only on average. It has distorted with the cell's own period, and only 40% of the Hf and Zr that could have eight bonds keep them. An undistorted tetragonal phase would lie higher.", "r²SCAN+rVV10": 63.1, "r²SCAN": 58.9, "PBEsol": 55.5, "LDA": 57.4, "HSE06": 44.7}, {"member": "ZrO2", "r²SCAN+rVV10": 19.9, "r²SCAN": 24.5, "PBEsol": 17.6, "LDA": 1.2, "HSE06": 22.8}]}, {"quantity": "the best-oriented polar phase's energy over that of the polar phase in the film's named orientation, in meV per formula unit", "methods_and_checks": ["DFT, from structures that the learned potential PET-MAD proposed. Each semilocal functional has its own relaxations, and any other method is a single point on those of r²SCAN+rVV10. A film is a bulk cell, strained from its own composition's stress-free polar phase. This phase takes its lowest orientation on that plane in r²SCAN+rVV10, while the polar one that it's set against isn't turned. The other methods mostly keep that orientation, which needn't be their lowest. The nearest checks against measurements follow, for r²SCAN+rVV10. The tetragonal phase's energy over the monoclinic's at 0 K, against the heats of that change in hot HfO2 and ZrO2: 28% too high on 2 values (mark 30%); the change is 98% off. This missed our marks. Whether the dopants with which one lab found a high remanent polarisation (Y, La, Sr, Ba, Nd, Sm and Er) favour polar over monoclinic HfO2, at 6.25%, more than those with a low one (Al, Ga, In, Mg, Co and Ni): 42 of 42 pairs go the right way. This met our marks. The order within either group wasn't tested. Which way HfO2's phases move with more Y, Sr, Ba, Mg or Ce, against experiment: 5 of 6 go the right way. This met our marks. The wrong one is Mg's."], "members": [{"member": "Hf0.5Zr0.5O2", "r²SCAN+rVV10": -21.9, "r²SCAN": -19.3, "PBEsol": -21.2, "LDA": -23.3, "HSE06": -26.5}, {"member": "HfO2", "r²SCAN+rVV10": -22.7, "r²SCAN": -20.1, "PBEsol": -21.7, "LDA": -23.5, "HSE06": -33.6}, {"member": "ZrO2", "r²SCAN+rVV10": -20.9, "r²SCAN": -17.7, "PBEsol": -20.5, "LDA": -22.9, "HSE06": -19.6}], "agreement": {"margin": 2.0, "all methods": {"on_each_member's_sign": {"agree": 3, "disagree": 0}, "on_each_pair's_order": {"agree": 0, "disagree": 0, "too_close_to_tell": 3}}, "r²SCAN against r²SCAN+rVV10": {"on_each_member's_sign": {"agree": 3, "disagree": 0}, "on_each_pair's_order": {"agree": 0, "disagree": 0, "too_close_to_tell": 3}, "mean_difference": 2.8, "mean_absolute_difference_as_percent_of_the_mean_size": 12.8, "mean_absolute_difference_in_changes_between_members_as_percent_of_their_mean_size": null}, "PBEsol against r²SCAN+rVV10": {"on_each_member's_sign": {"agree": 3, "disagree": 0}, "on_each_pair's_order": {"agree": 0, "disagree": 0, "too_close_to_tell": 3}, "mean_difference": 0.7, "mean_absolute_difference_as_percent_of_the_mean_size": 3.2, "mean_absolute_difference_in_changes_between_members_as_percent_of_their_mean_size": null}, "LDA against r²SCAN+rVV10": {"on_each_member's_sign": {"agree": 3, "disagree": 0}, "on_each_pair's_order": {"agree": 0, "disagree": 0, "too_close_to_tell": 3}, "mean_difference": -1.4, "mean_absolute_difference_as_percent_of_the_mean_size": 6.4, "mean_absolute_difference_in_changes_between_members_as_percent_of_their_mean_size": null}, "HSE06 against r²SCAN+rVV10": {"on_each_member's_sign": {"agree": 3, "disagree": 0}, "on_each_pair's_order": {"agree": 0, "disagree": 0, "too_close_to_tell": 3}, "mean_difference": -4.73, "mean_absolute_difference_as_percent_of_the_mean_size": 25.6, "mean_absolute_difference_in_changes_between_members_as_percent_of_their_mean_size": null}}}, {"quantity": "the polar phase's gap, in eV", "methods_and_checks": ["DFT, from structures that the learned potential PET-MAD proposed. Each semilocal functional has its own relaxations, and any other method is a single point on those of r²SCAN+rVV10. A film is a bulk cell, strained from its own composition's stress-free polar phase. The gap counts a defect's level. The nearest checks against measurements follow. The HSE06 gap, against a film of Hf0.5Zr0.5O2: 6% too high on 1 value (mark 10%). This met our marks."], "members": [{"member": "Hf0.5Zr0.5O2", "r²SCAN+rVV10": 4.42, "r²SCAN": 4.39, "PBEsol": 3.75, "LDA": 3.8, "HSE06": 5.54}, {"member": "HfO2", "r²SCAN+rVV10": 4.62, "r²SCAN": 4.59, "PBEsol": 3.89, "LDA": 3.93, "HSE06": 5.73}, {"member": "ZrO2", "r²SCAN+rVV10": 4.31, "r²SCAN": 4.27, "PBEsol": 3.65, "LDA": 3.71, "HSE06": 5.41}], "agreement": {"margin": 0.03, "all methods": {"on_each_member's_sign": {"agree": 3, "disagree": 0}, "on_each_pair's_order": {"agree": 3, "disagree": 0}}, "r²SCAN against r²SCAN+rVV10": {"on_each_member's_sign": {"agree": 3, "disagree": 0}, "on_each_pair's_order": {"agree": 3, "disagree": 0}, "mean_difference": -0.0333, "mean_absolute_difference_as_percent_of_the_mean_size": 0.7, "mean_absolute_difference_in_changes_between_members_as_percent_of_their_mean_size": 3.2}, "PBEsol against r²SCAN+rVV10": {"on_each_member's_sign": {"agree": 3, "disagree": 0}, "on_each_pair's_order": {"agree": 3, "disagree": 0}, "mean_difference": -0.687, "mean_absolute_difference_as_percent_of_the_mean_size": 15.4, "mean_absolute_difference_in_changes_between_members_as_percent_of_their_mean_size": 22.6}, "LDA against r²SCAN+rVV10": {"on_each_member's_sign": {"agree": 3, "disagree": 0}, "on_each_pair's_order": {"agree": 3, "disagree": 0}, "mean_difference": -0.637, "mean_absolute_difference_as_percent_of_the_mean_size": 14.3, "mean_absolute_difference_in_changes_between_members_as_percent_of_their_mean_size": 29.0}, "HSE06 against r²SCAN+rVV10": {"on_each_member's_sign": {"agree": 3, "disagree": 0}, "on_each_pair's_order": {"agree": 3, "disagree": 0}, "mean_difference": 1.11, "mean_absolute_difference_as_percent_of_the_mean_size": 24.9, "mean_absolute_difference_in_changes_between_members_as_percent_of_their_mean_size": 6.5}}}, {"quantity": "the barrier to uniform reversal by the tetragonal structure, in meV per formula unit", "methods_and_checks": ["DFT, from structures that the learned potential PET-MAD proposed. Each semilocal functional has its own relaxations, and any other method is a single point on those of r²SCAN+rVV10. A film is a bulk cell, strained from its own composition's stress-free polar phase. A barrier is its top over the starting state, so it leaves out the larger climb from any lower structure on the way. Barriers have no measured values. The nearest checks against measurements follow, for r²SCAN+rVV10. The steepest slope of a uniform reversal's energy against its polarisation, on the route where it's least, against the coercive fields along c of (111) HfO2 films with Ce, Y or Zr: 7.7 times as large on 5 values (mark 50%). This missed our marks. Films switch by nuclei and moving walls."], "members": [{"member": "Hf0.5Zr0.5O2", "r²SCAN+rVV10": 67.5, "r²SCAN": 67.6, "PBEsol": 60.2, "LDA": 56.8, "HSE06": 60.1}, {"member": "HfO2", "r²SCAN+rVV10": 89.2, "r²SCAN": 89.5, "PBEsol": 79.3, "LDA": 77.3, "HSE06": 79.3}, {"member": "ZrO2", "r²SCAN+rVV10": 46.2, "r²SCAN": 45.5, "PBEsol": 41.9, "LDA": 37.8, "HSE06": 41.1}], "agreement": {"margin": 2.0, "all methods": {"on_each_member's_sign": {"agree": 3, "disagree": 0}, "on_each_pair's_order": {"agree": 3, "disagree": 0}}, "r²SCAN against r²SCAN+rVV10": {"on_each_member's_sign": {"agree": 3, "disagree": 0}, "on_each_pair's_order": {"agree": 3, "disagree": 0}, "mean_difference": -0.1, "mean_absolute_difference_as_percent_of_the_mean_size": 0.5, "mean_absolute_difference_in_changes_between_members_as_percent_of_their_mean_size": 2.3}, "PBEsol against r²SCAN+rVV10": {"on_each_member's_sign": {"agree": 3, "disagree": 0}, "on_each_pair's_order": {"agree": 3, "disagree": 0}, "mean_difference": -7.17, "mean_absolute_difference_as_percent_of_the_mean_size": 10.6, "mean_absolute_difference_in_changes_between_members_as_percent_of_their_mean_size": 13.0}, "LDA against r²SCAN+rVV10": {"on_each_member's_sign": {"agree": 3, "disagree": 0}, "on_each_pair's_order": {"agree": 3, "disagree": 0}, "mean_difference": -10.3, "mean_absolute_difference_as_percent_of_the_mean_size": 15.3, "mean_absolute_difference_in_changes_between_members_as_percent_of_their_mean_size": 8.1}, "HSE06 against r²SCAN+rVV10": {"on_each_member's_sign": {"agree": 3, "disagree": 0}, "on_each_pair's_order": {"agree": 3, "disagree": 0}, "mean_difference": -7.47, "mean_absolute_difference_as_percent_of_the_mean_size": 11.0, "mean_absolute_difference_in_changes_between_members_as_percent_of_their_mean_size": 11.2}}}, {"quantity": "the barrier to uniform reversal across the cation planes, in meV per formula unit", "methods_and_checks": ["DFT, from structures that the learned potential PET-MAD proposed. Each semilocal functional has its own relaxations, and any other method is a single point on those of r²SCAN+rVV10. A film is a bulk cell, strained from its own composition's stress-free polar phase. A barrier is its top over the starting state, so it leaves out the larger climb from any lower structure on the way. Barriers have no measured values. The nearest checks against measurements follow, for r²SCAN+rVV10. The steepest slope of a uniform reversal's energy against its polarisation, on the route where it's least, against the coercive fields along c of (111) HfO2 films with Ce, Y or Zr: 7.7 times as large on 5 values (mark 50%). This missed our marks. Films switch by nuclei and moving walls."], "members": [{"member": "Hf0.5Zr0.5O2", "note": "Its own record lists a doubt. In PBEsol the band across the cation planes settled on another way than in r²SCAN+rVV10, so its top (130.4 meV per formula unit) isn't counted as this route's barrier. In LDA the band across the cation planes settled on another way than in r²SCAN+rVV10, so its top (128.8 meV per formula unit) isn't counted as this route's barrier.", "r²SCAN+rVV10": 140.7, "r²SCAN": 149.9, "HSE06": 166.2}, {"member": "HfO2", "r²SCAN+rVV10": 143.8, "r²SCAN": 156.0, "PBEsol": 143.1, "LDA": 141.1, "HSE06": 163.2}, {"member": "ZrO2", "note": "Its own record lists a doubt. In PBEsol the band across the cation planes settled on another way than in r²SCAN+rVV10, so its top (116.4 meV per formula unit) isn't counted as this route's barrier. In LDA the band across the cation planes settled on another way than in r²SCAN+rVV10, so its top (114.5 meV per formula unit) isn't counted as this route's barrier.", "r²SCAN+rVV10": 121.0, "r²SCAN": 130.4, "HSE06": 149.3}], "agreement": {"margin": 2.0, "all methods": {"on_each_member's_sign": {"agree": 3, "disagree": 0}, "on_each_pair's_order": {"agree": 2, "disagree": 1}}, "r²SCAN against r²SCAN+rVV10": {"on_each_member's_sign": {"agree": 3, "disagree": 0}, "on_each_pair's_order": {"agree": 3, "disagree": 0}, "mean_difference": 10.3, "mean_absolute_difference_as_percent_of_the_mean_size": 7.6, "mean_absolute_difference_in_changes_between_members_as_percent_of_their_mean_size": 13.2}, "HSE06 against r²SCAN+rVV10": {"on_each_member's_sign": {"agree": 3, "disagree": 0}, "on_each_pair's_order": {"agree": 2, "disagree": 1}, "mean_difference": 24.4, "mean_absolute_difference_as_percent_of_the_mean_size": 18.1, "mean_absolute_difference_in_changes_between_members_as_percent_of_their_mean_size": 39.0}}}, {"quantity": "the barrier on the lowest free path found, in meV per formula unit", "methods_and_checks": ["DFT, from structures that the learned potential PET-MAD proposed. Each semilocal functional has its own relaxations, and any other method is a single point on those of r²SCAN+rVV10. A film is a bulk cell, strained from its own composition's stress-free polar phase. A barrier is its top over the starting state, so it leaves out the larger climb from any lower structure on the way. On a free path the rows of atoms needn't reverse in step, so its barrier depends on the cell's size. The main method is r²SCAN+rVV10. The other methods have only the saddle that is highest in the main one. Barriers have no measured values. The nearest checks against measurements follow, for r²SCAN+rVV10. The steepest slope of a uniform reversal's energy against its polarisation, on the route where it's least, against the coercive fields along c of (111) HfO2 films with Ce, Y or Zr: 7.7 times as large on 5 values (mark 50%). This missed our marks. Films switch by nuclei and moving walls."], "members": [{"member": "Hf0.5Zr0.5O2", "note": "Its own record lists a doubt. In PET-MAD the free path passes through a structure 44 meV per formula unit below both polar states. The barrier that is given counts from the start, and the climb out of that structure is larger.", "r²SCAN+rVV10": 31.2, "r²SCAN": 31.6, "PBEsol": 29.0, "LDA": 32.4, "HSE06": 34.2}, {"member": "HfO2", "note": "Its own record lists a doubt. In PET-MAD the free path passes through a structure 51 meV per formula unit below both polar states. The barrier that is given counts from the start, and the climb out of that structure is larger.", "r²SCAN+rVV10": 33.7, "r²SCAN": 33.5, "PBEsol": 31.2, "LDA": 34.3, "HSE06": 35.6}, {"member": "ZrO2", "note": "Its own record lists a doubt. In PET-MAD the free path passes through a structure 30 meV per formula unit below both polar states. The barrier that is given counts from the start, and the climb out of that structure is larger.", "r²SCAN+rVV10": 26.6, "r²SCAN": 27.7, "PBEsol": 26.4, "LDA": 28.4, "HSE06": 31.2}], "agreement": {"margin": 2.0, "all methods": {"on_each_member's_sign": {"agree": 3, "disagree": 0}, "on_each_pair's_order": {"agree": 2, "disagree": 0, "too_close_to_tell": 1}}, "r²SCAN against r²SCAN+rVV10": {"on_each_member's_sign": {"agree": 3, "disagree": 0}, "on_each_pair's_order": {"agree": 2, "disagree": 0, "too_close_to_tell": 1}, "mean_difference": 0.433, "mean_absolute_difference_as_percent_of_the_mean_size": 1.9, "mean_absolute_difference_in_changes_between_members_as_percent_of_their_mean_size": 18.3}, "PBEsol against r²SCAN+rVV10": {"on_each_member's_sign": {"agree": 3, "disagree": 0}, "on_each_pair's_order": {"agree": 3, "disagree": 0}, "mean_difference": -1.63, "mean_absolute_difference_as_percent_of_the_mean_size": 5.4, "mean_absolute_difference_in_changes_between_members_as_percent_of_their_mean_size": 32.4}, "LDA against r²SCAN+rVV10": {"on_each_member's_sign": {"agree": 3, "disagree": 0}, "on_each_pair's_order": {"agree": 2, "disagree": 0, "too_close_to_tell": 1}, "mean_difference": 1.2, "mean_absolute_difference_as_percent_of_the_mean_size": 3.9, "mean_absolute_difference_in_changes_between_members_as_percent_of_their_mean_size": 16.9}, "HSE06 against r²SCAN+rVV10": {"on_each_member's_sign": {"agree": 3, "disagree": 0}, "on_each_pair's_order": {"agree": 2, "disagree": 0, "too_close_to_tell": 1}, "mean_difference": 3.17, "mean_absolute_difference_as_percent_of_the_mean_size": 10.4, "mean_absolute_difference_in_changes_between_members_as_percent_of_their_mean_size": 38.0}}}, {"quantity": "the polarisation that reverses by the tetragonal structure, in μC/cm²", "methods_and_checks": ["DFT, from structures that the learned potential PET-MAD proposed. Each semilocal functional has its own relaxations, and any other method is a single point on those of r²SCAN+rVV10. A film is a bulk cell, strained from its own composition's stress-free polar phase. The nearest checks against measurements follow, for r²SCAN+rVV10. The polarisation by the tetragonal route, against spontaneous ones inferred from Y-doped HfO2 films: 12% off on 3 values (mark 20%). This met our marks. That polarisation, against √3 times the remanent one of (111) HfO2 films with Ce, Y or Zr: 2.1 times as large on 5 values (mark 20%); the changes are 46% off; 2 of 2 go the right way. This missed our marks. A remanent value counts only the part of a film that is polar and switches."], "members": [{"member": "Hf0.5Zr0.5O2", "r²SCAN+rVV10": 59.4, "r²SCAN": 57.5, "PBEsol": 59.5, "LDA": 61.1}, {"member": "HfO2", "r²SCAN+rVV10": 59.3, "r²SCAN": 57.4, "PBEsol": 59.3, "LDA": 61.2}, {"member": "ZrO2", "r²SCAN+rVV10": 59.4, "r²SCAN": 57.5, "PBEsol": 59.7, "LDA": 60.9}], "agreement": {"margin": 0.3, "all methods": {"on_each_member's_sign": {"agree": 3, "disagree": 0}, "on_each_pair's_order": {"agree": 0, "disagree": 0, "too_close_to_tell": 3}}, "r²SCAN against r²SCAN+rVV10": {"on_each_member's_sign": {"agree": 3, "disagree": 0}, "on_each_pair's_order": {"agree": 0, "disagree": 0, "too_close_to_tell": 3}, "mean_difference": -1.9, "mean_absolute_difference_as_percent_of_the_mean_size": 3.2, "mean_absolute_difference_in_changes_between_members_as_percent_of_their_mean_size": null}, "PBEsol against r²SCAN+rVV10": {"on_each_member's_sign": {"agree": 3, "disagree": 0}, "on_each_pair's_order": {"agree": 0, "disagree": 0, "too_close_to_tell": 3}, "mean_difference": 0.133, "mean_absolute_difference_as_percent_of_the_mean_size": 0.2, "mean_absolute_difference_in_changes_between_members_as_percent_of_their_mean_size": null}, "LDA against r²SCAN+rVV10": {"on_each_member's_sign": {"agree": 3, "disagree": 0}, "on_each_pair's_order": {"agree": 0, "disagree": 0, "too_close_to_tell": 3}, "mean_difference": 1.7, "mean_absolute_difference_as_percent_of_the_mean_size": 2.9, "mean_absolute_difference_in_changes_between_members_as_percent_of_their_mean_size": null}}}, {"quantity": "the polarisation that reverses across the cation planes, in μC/cm²", "methods_and_checks": ["DFT, from structures that the learned potential PET-MAD proposed. Each semilocal functional has its own relaxations, and any other method is a single point on those of r²SCAN+rVV10. A film is a bulk cell, strained from its own composition's stress-free polar phase. The nearest checks against measurements follow, for r²SCAN+rVV10. The polarisation by the tetragonal route, against spontaneous ones inferred from Y-doped HfO2 films: 12% off on 3 values (mark 20%). This met our marks. That polarisation, against √3 times the remanent one of (111) HfO2 films with Ce, Y or Zr: 2.1 times as large on 5 values (mark 20%); the changes are 46% off; 2 of 2 go the right way. This missed our marks. A remanent value counts only the part of a film that is polar and switches."], "members": [{"member": "Hf0.5Zr0.5O2", "r²SCAN+rVV10": 66.7, "r²SCAN": 67.8, "PBEsol": 66.8, "LDA": 67.3}, {"member": "HfO2", "r²SCAN+rVV10": 67.8, "r²SCAN": 68.9, "PBEsol": 67.8, "LDA": 68.1}, {"member": "ZrO2", "r²SCAN+rVV10": 65.7, "r²SCAN": 66.9, "PBEsol": 65.9, "LDA": 66.6}], "agreement": {"margin": 0.3, "all methods": {"on_each_member's_sign": {"agree": 3, "disagree": 0}, "on_each_pair's_order": {"agree": 3, "disagree": 0}}, "r²SCAN against r²SCAN+rVV10": {"on_each_member's_sign": {"agree": 3, "disagree": 0}, "on_each_pair's_order": {"agree": 3, "disagree": 0}, "mean_difference": 1.13, "mean_absolute_difference_as_percent_of_the_mean_size": 1.7, "mean_absolute_difference_in_changes_between_members_as_percent_of_their_mean_size": 4.8}, "PBEsol against r²SCAN+rVV10": {"on_each_member's_sign": {"agree": 3, "disagree": 0}, "on_each_pair's_order": {"agree": 3, "disagree": 0}, "mean_difference": 0.1, "mean_absolute_difference_as_percent_of_the_mean_size": 0.1, "mean_absolute_difference_in_changes_between_members_as_percent_of_their_mean_size": 9.5}, "LDA against r²SCAN+rVV10": {"on_each_member's_sign": {"agree": 3, "disagree": 0}, "on_each_pair's_order": {"agree": 3, "disagree": 0}, "mean_difference": 0.6, "mean_absolute_difference_as_percent_of_the_mean_size": 0.9, "mean_absolute_difference_in_changes_between_members_as_percent_of_their_mean_size": 28.6}}}]}